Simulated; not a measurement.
{"formula": "Nb3B4", "space_group": "Immm", "property": "lattice thermal conductivity", "of": {"temperature_K": 600}, "method": {"name": "the phonons' Boltzmann equation with three-phonon, four-phonon and isotope scattering but none by electrons, and wave-like tunnelling between branches, on forces from r²SCAN", "program": "The DFT code, phono3py 4.13 and FourPhonon 1.3, with our own scripts for the force constants", "known_error": "In our test on six metals, against the lattice's part in published calculations that have the electrons' scattering, three came within 15% and three were about 2 to 4 times too high, and four carbides and nitrides that we checked for their high values were 4 to 9 times too high."}, "notes": ["The conductivity is a mean over directions, for the perfect lattice as it is at 0 K, whether or not that survives to this temperature.", "The force constants were fitted to the forces in 148 randomly displaced supercells, without the long-range forces of Born charges, which need a gap.", "In r²SCAN the crystal has no gap, or one of under 0.1 eV. Heat that electrons carry, which is most of a good metal's, is left out, and so is their scattering of phonons. In our test, InAs, InSb and black phosphorus, whose calculated gaps are under 0.1 eV, came within 13% of their measured conductivities. Cu, TiC and θ-TaN came within 15% of the lattice's part in published calculations that have that scattering, but W was 4 times as high. Al was about 2 to 3.5 times as high as published even without it.", "The strongest bonds set the cubic forces' share, which says little of a loosely held atom.", "The carriers' medians are weighted by the heat that each mode carries, and that of the free path needn't be the product of the other two. These medians follow whichever modes still carry the heat, so more scattering can raise them.", "Branches are counted from the lowest at each wavevector.", "The phonons' mesh has 1,530 wavevectors, and a listed mode's share of the heat is that of all its equivalent wavevectors together. The modes nearest Γ also stand for the longer waves that the mesh misses, so their shares, and those of the lowest frequencies, depend on the mesh.", "Tunnelling between branches is in the conductivity, and is left out of the shares of the heat and of the medians. Tunnelling isn't calculated again for any figure in grains, with one isotope or without four-phonon scattering.", "The grains' walls are taken to scatter every phonon.", "The heat capacity and the diffusivity too are the vibrations' alone.", "The supercells' electrons are smeared by 0.2 eV, which weakens any anomaly that comes from the Fermi surface.", "Wavevectors q are in the reciprocal axes of the conventional cell."], "caution": "Some of these results are doubtful; see the notes after them.", "values": {"conductivity_W_per_m_K": 33, "conductivity_by_axis_W_per_m_K": {"a": 39, "b": 36, "c": 23}, "isotopically_pure_conductivity_W_per_m_K": 34, "conductivity_in_100_nm_grains_W_per_m_K": 20, "lattice_thermal_diffusivity_mm2_per_s": 9.1, "isochoric_heat_capacity_MJ_per_m3_K": 3.58, "heat_carriers": {"median_free_path_nm": 65, "median_speed_km_per_s": 4.2, "median_lifetime_ps": 15, "percent_of_heat_capacity_that_carries_half_the_heat": 2.3}, "frequency_below_which_heat_is_carried_cm-1": {"50%": 161, "90%": 224}, "percent_of_heat_by_frequency_cm-1": {"0 to 75": 10, "75 to 100": 9, "100 to 125": 12, "125 to 150": 14, "150 to 175": 17, "175 to 200": 18, "200 to 225": 11, "225 to 250": 5, "over 250": 5}, "percent_of_heat_by_branch": {"1": 27, "2": 19, "3": 31, "4": 6, "5": 8, "6": 2, "7 to 21": 7}, "modes_that_carry_the_most_heat": [{"branch": 3, "at": "q = (0, 1/15, 0)", "equivalent_wavevectors": 2, "frequency_cm-1": 55, "speed_km_per_s": 8.0, "lifetime_ps": 72, "percent_of_heat": 1.9}, {"branch": 3, "at": "q = (1/17, 0, 1/3)", "equivalent_wavevectors": 4, "frequency_cm-1": 86, "speed_km_per_s": 8.2, "lifetime_ps": 23, "percent_of_heat": 1.2}, {"branch": 3, "at": "q = (1/17, 1/15, 1/3)", "equivalent_wavevectors": 8, "frequency_cm-1": 104, "speed_km_per_s": 8.0, "lifetime_ps": 12, "percent_of_heat": 1.1}, {"branch": 3, "at": "q = (1/17, 0, 0)", "equivalent_wavevectors": 2, "frequency_cm-1": 55, "speed_km_per_s": 8.6, "lifetime_ps": 38, "percent_of_heat": 1.1}, {"branch": 3, "at": "q = (1/17, 2/15, 1/3)", "equivalent_wavevectors": 8, "frequency_cm-1": 138, "speed_km_per_s": 7.1, "lifetime_ps": 18, "percent_of_heat": 1.0}, {"branch": 3, "at": "q = (0, 0, 1/3)", "equivalent_wavevectors": 2, "frequency_cm-1": 68, "speed_km_per_s": 8.4, "lifetime_ps": 27, "percent_of_heat": 1.0}, {"branch": 3, "at": "q = (0, 2/15, 0)", "equivalent_wavevectors": 2, "frequency_cm-1": 106, "speed_km_per_s": 7.3, "lifetime_ps": 58, "percent_of_heat": 1.0}, {"branch": 3, "at": "q = (1/17, 1/15, 2/3)", "equivalent_wavevectors": 8, "frequency_cm-1": 149, "speed_km_per_s": 6.6, "lifetime_ps": 18, "percent_of_heat": 0.9}], "heat_capacity_weighted_anharmonic_linewidth_percent_of_frequency": 0.85, "cubic_forces_at_classical_thermal_displacements_percent_of_harmonic": 16, "four_phonon_percent_of_heat_carrying_phonons_scattering": 6, "tunnelling_percent_of_conductivity": 1}, "structure": {"cell": {"a": 3.145, "b": 3.304, "c": 14.088}, "sites": [["Nb", "2a", 0, 0, 0], ["Nb", "4j", 0.5, 0, 0.185], ["B", "4i", 0, 0, 0.4359], ["B", "4j", 0.5, 0, 0.3675]], "relaxed_in": "r²SCAN", "starting_structure": "a calculated one from the Materials Project"}, "ground_state": {"method": "r²SCAN", "program": "dft", "energy_above_hull_meV_per_atom": 0, "magnetic_order": "none"}, "notes_on_the_results": {"notes": ["Its phonons live so long that scattering by electrons, which is left out, may well dominate. So the conductivity may be several times too high, and fall too fast with temperature.", "The conductivity would be 7% higher without four-phonon scattering, and 6% lower in the relaxation-time approximation.", "Our own correction for the longest sound waves, which phono3py's mesh samples poorly, gives 6% of the conductivity.", "A separate calculation of its harmonic spectrum, by frozen waves, found no imaginary mode at its own wavevectors."]}, "run_times": {"this_property": ["Drawing of randomly displaced supercells: 1 s on 4 vCPUs (AMD EPYC).", "r²SCAN single point, 152 runs: from 4 s (21 atoms, 72 k-points) to 33 s (35 atoms, 48 k-points) on 16 vCPUs, summing to 34 min.", "phono3py and FourPhonon, phonon Boltzmann transport with three-phonon scattering and randomly sampled four-phonon processes, after a fit of force constants to given forces (7 atoms, 1,530 three-phonon q-points): 4.3 min on 16 vCPUs (Intel Xeon).", "Together these used 10 vCPU-hours."]}}